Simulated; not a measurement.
{"formula": "BaAu4Bi4", "space_group": "P4_2/nmc", "property": "orbital make-up of the electronic states", "method": {"name": "r²SCAN+rVV10, with Löwdin's projections of the states", "program": "our DFT code", "known_error": "In our tests on 61 crystals, our DFT code and VASP agreed within 0.05 eV on a centre and 1 point on a share nine times in ten, but another choice of orbitals often changes a share by 10 to 60% of itself, and typically moves a centre by 0.1 eV, or by 0.3 for an early metal's d and 0.7 for a metal's p."}, "notes": ["Our DFT code projects the states on free atoms' orbitals, made orthogonal by Löwdin's method, and our own script averages over energy, so counts and shares are approximate.", "A shell's centre is the mean energy of the middle 80% of its filled states, over all its element's atoms, and its marks are the means around their 10% and 90% points. Its count includes its share of the bonds, so a formally empty shell has one too.", "Energies are from the Fermi level, and states are counted down to −12 eV, or −17 for Ba 5p, Bi 6s and Bi 6p. A shell may have gaps between its marks, so its centre is a mean and needn't be a level. Weight in a distant band can pull a mark far out, and the centre too.", "Densities of states are of both spins, and are converged to about 5%, except beside narrow peaks and in dips. Those at the Fermi level are averaged over about 0.1 eV, so beside a steep edge they take in its tail.", "The rest of the states lies in shells that aren't named, such as most elements' outer s, or in no orbital, as between the atoms. Most metals' empty p shells aren't projected on, so their neighbours' counts and shares take in part of that weight.", "The empty d shell of Ba is projected on for the shares, and not for the counts.", "The d shell of Ba is wide enough to take in part of the neighbours' states, so its weight at the Fermi level can be too high.", "These states are calculated without spin–orbit coupling, which would split Au 5d, Ba 5p and Bi 6p."], "values": {"filled_shells": {"Ba 5p": {"electrons_per_atom": 6.0, "centre_eV": -14.71, "lower_mark_eV": -14.8, "upper_mark_eV": -14.7}, "Au 5d": {"electrons_per_atom": 9.7, "centre_eV": -4.85, "lower_mark_eV": -6.0, "upper_mark_eV": -3.5}, "Bi 6s": {"electrons_per_atom": 1.9, "centre_eV": -11.11, "lower_mark_eV": -12.5, "upper_mark_eV": -4.4}, "Bi 6p": {"electrons_per_atom": 3.5, "centre_eV": -3.26, "lower_mark_eV": -6.3, "upper_mark_eV": -0.6}}, "states_at_the_fermi_level_per_eV_per_atom": 0.46, "mean_states_per_eV_per_atom_in_ranges_from_the_fermi_level": {"−1.5 to 0 eV": 0.42, "−0.3 to 0 eV": 0.33, "0 to 0.3 eV": 0.39, "0 to 1.5 eV": 0.44}, "shares_at_the_fermi_level_percent": {"Bi 6p": 54, "Ba 5d": 11, "Au 5d": 10, "Bi 6s": 4, "the rest": 21}, "states_at_the_fermi_level_per_eV_per_atom_of_its_element": {"Ba 5d": 0.44, "Au 5d": 0.1, "Bi 6s": 0.044, "Bi 6p": 0.56}}, "structure": {"origin_choice": 2, "cell": {"a": 7.224, "c": 9.604}, "sites": [["Ba", "2a", 0.75, 0.25, 0.75], ["Au", "8g", 0.25, 0.0589, 0.5973], ["Bi", "8g", 0.25, 0.0047, 0.894]], "relaxed_in": "r²SCAN+rVV10", "starting_structure": "a calculated one from the Alexandria database"}, "ground_state": {"method": "r²SCAN+rVV10", "program": "our DFT code", "energy_above_hull_meV_per_atom": 61, "magnetic_order": "none"}, "notes_on_the_results": {"notes": ["Within 1.5 eV of the Fermi level the density of states, per eV and atom and averaged over about 0.1 eV, is highest (0.70) at −0.75 eV. Within 1.5 eV of the Fermi level it is lowest (0.24) at −0.35 eV."]}, "run_times": {"this_property": ["Our DFT code, r²SCAN+rVV10 single point with density of states, 2 runs (18 atoms, 100 k-points, 567-point k-mesh for the density of states): 58 to 90 s each on 16 vCPUs (Intel Xeon).", "Of these, the runs added for the analysis of the shells (methods run: r²SCAN+rVV10) used 15 vCPU-minutes.", "Of these, the runs added for the analysis of the Fermi level (methods run: r²SCAN+rVV10) used 24 vCPU-minutes.", "A calculation may also rest on runs that weren't added for it."]}}